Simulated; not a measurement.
{"material": "amorphous In₉₄W₆ oxide", "family": "amorphous oxide semiconductors", "design": {"base": "In", "second": "W", "second_percent": 6, "third": null, "third_percent": 0, "fourth": null, "fourth_percent": 0}, "nominal_atomic_percent": {"In": 36.29, "O": 61.39, "W": 2.32}, "method": "One cell of this glass, which learned potentials quenched from the melt and DFT then relaxed. One cell's values scatter about the glass's. Springs kept the hot anions from pairing. So fast a quench leaves more disorder than a real glass has, and the composition may really crystallise or unmix. VASP then calculated the cells in r²SCAN+rVV10 at one k-point, without spin. A cell counts as relaxed if no force is over 0.15 eV/Å. A learned potential proposes how the ions follow a strain or a field, and directions in which it slides are pinned. That can leave one cell's modulus a fifth too high. The moduli are Voigt's averages, an upper bound. Neighbours are counted within 1.32 times the cation's usual distance to its three nearest anions, and their means are over the cations. The mean bond length averages each kind of bond's median. The formation energy is from the elements' crystals and molecules, whose runs had their own cutoff and k-meshes, with no correction. The electrons' responses are plain r²SCAN's. ε∞ is from our DFT code, by perturbation theory on a 3×3×3 mesh, with the cells as VASP had relaxed them. The ions' part of κ is VASP's, with Born charges from a finite field at one k-point. The spectrum is VASP's, of independent electrons on a 3×3×3 mesh, with the empty bands raised by HSE06's shift. Tauc's line is fitted where α is 30,000 to 200,000 per cm, and no gap is given where it ends well below the cells' lowest transitions. The index is at 633 nm, from our DFT code's ε∞, with that spectrum's dispersion.", "check_against_measurements": {"summary": "Against measurements on dense films and bulk glasses of oxides and oxynitrides, this method's mean error, and its root-mean-square error in a change, were: density 1% low and 5% (45 cases); Young's modulus 18% low and 21% (29 cases); index 1% high and 3% (34 cases); dielectric constant κ 3% low and 37% (76 cases); Tauc gap 13% low and 23% (31 cases, and 1 with no value). Over amorphous materials of all sorts, they were 1% high and 2% for 50 bond lengths, and 1% high and 13% for 53 coordination numbers. No formation energy or thermal conductivity was compared. Those cases had ε∞ from VASP's finite field at one k-point, so the index and κ with our DFT code's ε∞ haven't been compared with measurements.", "properties": {"density": {"bar": "met", "least_change_taken_as_resolved": "12%"}, "Young's modulus": {"bar": "missed, with an error in a change of 21% (23% among films), against a bar of 11% and 64% for predicting no change", "least_change_taken_as_resolved": "26%"}, "refractive index": {"bar": "missed, with an error in a change of 4.1% among films, against a bar of 3.5% and 19% for predicting no change", "least_change_taken_as_resolved": "7%"}, "dielectric constant κ": {"bar": "missed, with an error in a change of 37% (45% among films), against a bar of 15% and 90% for predicting no change", "least_change_taken_as_resolved": "57%"}, "mean bond length": {"bar": "missed, with an error in a change of 2.7% among films, against a bar of 2% and 22% for predicting no change", "least_change_taken_as_resolved": "4%"}, "mean coordination number": {"bar": "missed, with an error in a change of 13% (15% among films), against a bar of 10% and 69% for predicting no change", "least_change_taken_as_resolved": "17%"}}}, "atoms_in_the_cell": {"In": 36, "O": 60, "W": 2}, "density_g_per_cm3": 6.993, "youngs_modulus_gpa": 112.952, "mean_coordination": 5.632, "mean_bond_length_angstrom": 2.147, "formation_energy_ev_per_atom": -1.836, "static_dielectric_constant": 16.69, "refractive_index": 2.185, "bulk_modulus_gpa": 107.832, "shear_modulus_gpa": 42.61, "electronic_dielectric_constant": 4.496, "hse06_gap_between_levels_at_gamma_ev": 2.449, "failures": [], "structure_from_the_learned_potential": {"cubic_cell_side_angstrom": 10.94, "positions_angstrom": {"In": [[4.096, 7.343, 6.315], [6.55, 8.722, 8.281], [4.827, 4.782, 4.255], [7.45, 3.717, 9.646], [5.845, 2.301, 7.165], [8.744, 6.909, 9.985], [1.19, 1.472, 9.475], [7.038, 7.466, 3.836], [10.891, 2.285, 4.469], [6.468, 5.483, 7.117], [9.124, 10.394, 3.975], [1.264, 8.571, 4.933], [10.287, 4.611, 0.694], [6.95, 4.935, 1.748], [4.032, 3.273, 9.742], [2.019, 4.02, 6.78], [1.774, 5.615, 3.61], [6.17, 10.349, 4.995], [5.187, 6.649, 10.249], [10.305, 8.046, 2.089], [9.001, 0.961, 7.31], [6.226, 0.73, 9.931], [0.928, 10.836, 1.938], [9.812, 5.197, 4.232], [3.572, 9.669, 10.787], [1.895, 3.115, 1.691], [5.051, 1.925, 1.639], [2.077, 6.179, 10.894], [9.353, 9.929, 9.932], [9.199, 8.219, 6.884], [3.876, 10.501, 7.667], [7.277, 2.372, 4.33], [6.732, 9.51, 1.338], [3.856, 7.997, 2.543], [1.238, 8.668, 8.449], [9.331, 1.531, 0.975]], "O": [[9.542, 5.927, 6.255], [5.38, 9.237, 6.55], [6.148, 3.348, 2.789], [4.39, 1.366, 3.515], [2.555, 7.881, 9.885], [5.299, 0.016, 0.79], [5.904, 6.509, 5.408], [0.106, 9.528, 3.459], [3.296, 2.172, 0.511], [5.127, 9.854, 9.286], [3.897, 5.162, 10.661], [4.383, 0.78, 5.969], [2.569, 10.268, 4.604], [9.062, 3.307, 4.489], [5.196, 6.97, 8.208], [2.944, 7.391, 4.432], [0.176, 4.159, 2.573], [7.238, 0.43, 3.446], [4.645, 1.404, 8.609], [3.549, 5.218, 6.048], [7.534, 1.819, 8.654], [2.718, 9.772, 1.712], [0.742, 4.299, 5.097], [10.608, 9.673, 0.689], [10.214, 8.174, 9.015], [10.015, 0.66, 5.522], [8.276, 9.941, 7.962], [2.18, 6.837, 1.897], [10.127, 6.644, 0.609], [0.712, 5.452, 7.897], [9.568, 4.924, 9.482], [1.247, 4.319, 0.008], [1.696, 1.532, 3.238], [2.265, 10.572, 9.191], [8.558, 3.456, 0.683], [2.744, 8.789, 6.982], [5.942, 2.727, 10.831], [10.305, 0.651, 8.974], [0.07, 6.904, 3.847], [4.968, 8.174, 0.688], [0.507, 1.63, 0.544], [8.32, 8.779, 2.499], [0.149, 8.831, 6.587], [10.425, 3.063, 7.264], [6.038, 3.657, 5.566], [7.837, 7.049, 7.988], [5.597, 9.011, 3.35], [8.075, 4.28, 7.636], [8.054, 8.892, 5.192], [7.152, 1.073, 6.06], [10.035, 1.021, 2.799], [2.05, 2.041, 5.777], [2.294, 2.95, 8.553], [5.57, 4.052, 8.419], [5.477, 6.191, 2.738], [7.992, 0.208, 0.183], [3.142, 4.119, 3.164], [7.036, 5.641, 10.697], [8.272, 5.927, 3.033], [7.55, 8.592, 10.397]], "W": [[9.988, 4.74, 7.624], [3.03, 1.015, 4.631]]}}, "structure_relaxed_by_dft": {"cubic_cell_side_angstrom": 10.905, "positions_angstrom": {"In": [[4.1, 7.337, 6.271], [6.522, 8.692, 8.249], [4.829, 4.76, 4.224], [7.432, 3.709, 9.617], [5.815, 2.286, 7.136], [8.72, 6.878, 9.962], [1.18, 1.487, 9.447], [7.026, 7.441, 3.797], [10.871, 2.3, 4.465], [6.448, 5.461, 7.083], [9.111, 10.367, 3.968], [1.255, 8.538, 4.914], [10.243, 4.573, 0.714], [6.915, 4.902, 1.72], [4.028, 3.266, 9.719], [2.021, 4.026, 6.774], [1.793, 5.583, 3.619], [6.148, 10.321, 4.949], [5.141, 6.63, 10.209], [10.286, 8.011, 2.079], [8.971, 0.959, 7.287], [6.207, 0.726, 9.904], [0.926, 10.809, 1.921], [9.778, 5.203, 4.228], [3.558, 9.657, 10.756], [1.889, 3.103, 1.668], [5.018, 1.921, 1.649], [2.019, 6.155, 10.844], [9.323, 9.899, 9.9], [9.169, 8.175, 6.855], [3.845, 10.475, 7.639], [7.267, 2.366, 4.307], [6.712, 9.492, 1.336], [3.845, 7.957, 2.519], [1.23, 8.64, 8.426], [9.272, 1.524, 1.004]], "O": [[9.526, 5.937, 6.238], [5.355, 9.224, 6.514], [6.116, 3.342, 2.798], [4.431, 1.297, 3.522], [2.546, 7.856, 9.86], [5.268, 0.023, 0.79], [5.906, 6.49, 5.367], [0.114, 9.507, 3.442], [3.271, 2.124, 0.49], [5.103, 9.822, 9.248], [3.858, 5.14, 10.646], [4.357, 0.835, 5.983], [2.561, 10.233, 4.623], [9.036, 3.313, 4.505], [5.163, 6.945, 8.162], [2.946, 7.373, 4.409], [0.182, 4.126, 2.591], [7.238, 0.435, 3.389], [4.626, 1.405, 8.606], [3.537, 5.212, 5.999], [7.51, 1.818, 8.626], [2.7, 9.727, 1.716], [0.742, 4.316, 5.107], [10.574, 9.639, 0.684], [10.182, 8.134, 8.993], [9.993, 0.671, 5.511], [8.245, 9.91, 7.935], [2.175, 6.778, 1.891], [10.14, 6.608, 0.597], [0.712, 5.449, 7.92], [9.524, 4.872, 9.465], [1.224, 4.279, 10.894], [1.726, 1.525, 3.216], [2.238, 10.544, 9.163], [8.498, 3.45, 0.72], [2.734, 8.752, 6.967], [5.928, 2.736, 10.822], [10.271, 0.651, 8.944], [0.08, 6.89, 3.836], [4.95, 8.16, 0.68], [0.476, 1.641, 0.543], [8.305, 8.739, 2.479], [0.147, 8.807, 6.568], [10.42, 3.036, 7.265], [6.03, 3.651, 5.555], [7.803, 7.009, 7.97], [5.582, 8.986, 3.329], [8.069, 4.257, 7.586], [8.024, 8.87, 5.17], [7.127, 1.058, 6.024], [10.016, 1.041, 2.815], [2.017, 2.053, 5.751], [2.297, 2.954, 8.529], [5.56, 4.046, 8.399], [5.455, 6.172, 2.701], [7.956, 0.202, 0.189], [3.152, 4.064, 3.148], [7.007, 5.632, 10.648], [8.251, 5.892, 2.994], [7.526, 8.562, 10.369]], "W": [[9.958, 4.72, 7.603], [3.02, 1.021, 4.617]]}}, "run_times": ["melt and quench on the learned potential PET-MAD-S 1.6, 2 runs (102 atoms): 2,861 to 2,880 s each on 16 vCPUs (Intel Xeon).", "r²SCAN response to a field in our DFT code, 4 runs (98 to 102 atoms): 31 to 33 s each on one H100."]}